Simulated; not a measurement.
{"formula": "Sn2O(SO4)", "space_group": "P-42_1c", "property": "point defect", "of": {"defect": "C on O's site", "site": ["O", "8e", 0.1653, 0.1871, 0.65]}, "method": {"name": "HSE06 supercell at one k-point, with the atoms held where r²SCAN left them after a search in PBEsol, and corrected for its size", "program": "VASP 6.6.1, with our DFT code for the band gap and the permittivities, and pydefect 0.10.1 for the correction", "known_error": "Only two deep acceptors' levels were checked, which were 0.06 and 0.13 eV deeper than measured; it binds localised holes less deeply than our study in r²SCAN, by up to 2 eV in the widest gaps."}, "notes": ["The remaining notes are on the crystal's structure and ground state.", "The gap in r²SCAN is typically 20 to 30% too narrow, by our tests."], "caution": "Some of these results are doubtful; see the notes after them.", "structure": {"cell": {"a": 10.979, "c": 8.974}, "sites": [["Sn", "8e", 0.005, 0.1618, 0.1337], ["Sn", "8e", 0.0154, 0.2896, 0.757], ["S", "8e", 0.2072, 0.7925, 0.5078], ["O", "8e", 0.0169, 0.1266, 0.8881], ["O", "8e", 0.102, 0.8322, 0.5989], ["O", "8e", 0.1521, 0.321, 0.438], ["O", "8e", 0.1583, 0.7151, 0.0055], ["O", "8e", 0.1653, 0.1871, 0.65]], "relaxed_in": "r²SCAN", "starting_structure": "a calculated one from the Materials Project"}, "values": {"host_band_gap_eV": 4.59, "stable_charges": null, "transition_levels": [{"charges": "+4/+1", "above_valence_band_eV": null, "below_conduction_band_eV": null}, {"charges": "+1/0", "above_valence_band_eV": 1.45, "below_conduction_band_eV": 3.14}, {"charges": "0/-1", "above_valence_band_eV": 1.76, "below_conduction_band_eV": 2.83}, {"charges": "-1/-2", "above_valence_band_eV": 2.04, "below_conduction_band_eV": 2.55}]}, "ground_state": {"method": "r²SCAN", "program": "our DFT code", "energy_above_hull_meV_per_atom": 164, "magnetic_order": "none"}, "notes_on_the_results": {"notes": ["Charges from +4 to −2 were calculated, in a supercell of 128 atoms whose images lie 14.2 Å apart. There, at one mean-value k-point, away from Γ, VASP relaxed 24 defect structures with PBEsol, and then, with r²SCAN, the best at each charge that the defect held. A relaxation stops, often at its first step in the second functional, once it is predicted to gain under 4 meV more in the first or 8 meV in the second, and that gain is counted. One that runs out of steps may have up to 50 meV left. The size correction (after Kumagai and Oba) uses a static permittivity of 15.7 to 17.3 by axis. Of three sites it is on the one that is lowest at a charge of −2, by 0.18 and 0.30 eV in PBEsol. Its other charges were started only there, and on another site its levels may differ. Of the five sites that O has, only three were calculated.", "VASP then ran HSE06 on eight of the defect's structures and on the perfect cell, with the atoms held. Those are the states that were stable in r²SCAN or might become so, and the hybrid hasn't tested any other charge. The valence-band top is the perfect cell's highest level, moved by r²SCAN's step from its k-point to the true top, and the gap of 4.6 eV is HSE06's by our DFT code. These values leave out spin–orbit coupling, which narrows the ground state's gap by 0.02 eV.", "The study in r²SCAN has these doubts. The closed shell at a charge of +2 came out unstable beside a stable open one, from whose structure it wasn't started. So a lower form or spin of it may have been missed, and its energy and levels aren't settled. By this method a hole also traps itself in the perfect crystal, by 1.01 eV, so no more than the rest of its depth binds it to the defect. The hybrid ran only on its structures, so a level beside a charge of +2 isn't settled here either.", "As the Fermi level rises through the gap, the defect's charge seems to go from +4 to +1, then 0, then −1, then −2. (+4/+1) isn't settled, and came out 0.72 eV above the valence-band top and 3.87 eV below the conduction-band bottom. It takes more than one electron at once (negative U), and there the charge +3 lies 0.64 eV higher and +2 lies 0.30 eV higher. (+1/0) lies 1.45 eV above the valence-band top and 3.14 eV below the conduction-band bottom. (0/−1) lies 1.76 eV above the valence-band top and 2.83 eV below the conduction-band bottom. (−1/−2) lies 2.04 eV above the valence-band top and 2.55 eV below the conduction-band bottom.", "Counting from the valence-band top, the study from r²SCAN's energies, in the same gap, has (+4/+1) at 0.68 eV; (+1/−1) unsettled at 1.46 eV; (−1/−2) at 2.27 eV. That study's energy at a charge of −1 isn't plain r²SCAN's, whose self-interaction tends to spread a carrier. The trapped hole's energy is taken from its orbital, as calculated in the same structure without that carrier. Not all of that study's levels are settled.", "At a charge of −2, it has 1 S at 1.60 Å and 2 Sn at 2.16 Å, where O had 1 S at 1.51 Å and 1 Sn at 2.21 Å, and lies 0.4 Å off the site, and one Sn atom has moved 0.8 Å towards the defect's site. At a charge of −1, with one unpaired electron and 69% of the atoms' spin on one C, it has 1 S at 1.65 Å and 2 Sn at 2.21 to 2.25 Å, where O had 1 S at 1.51 Å and 1 Sn at 2.21 Å. At a charge of 0, it has 1 S at 1.66 Å and 2 Sn at 2.12 to 2.20 Å, where O had 1 S at 1.51 Å and 1 Sn at 2.21 Å, and lies 0.5 Å off the site. At a charge of +1, with one unpaired electron and 72% of the atoms' spin on one C, it has 1 S at 1.72 Å and 2 Sn at 2.17 to 2.28 Å, where O had 1 S at 1.51 Å and 1 Sn at 2.21 Å, and lies 0.5 Å off the site. At a charge of +4, it has 1 O at 1.62 Å and 1 S at 1.70 Å, where O had 1 S at 1.51 Å, and lies 1.7 Å off the site, and 5 O atoms have moved 1.4 to 1.7 Å off their sites.", "At a charge of −1, HSE06 leaves a force of 1.3 eV/Å, net of any in the perfect cell, on an atom, so that state might gain up to some tenths of an eV by relaxing. With self-interaction taken out, the study in r²SCAN traps a hole 2.27 eV from the valence-band top, at a charge of −1. Methods can differ by half an eV or more on such a carrier, even on one structure.", "At a charge of +4 at least one starting structure didn't settle, or rearranged the whole cell, and is left out.", "No charge more positive than +4 was calculated, though it may reach one, so a level may be missing. Only the nearest neighbours are listed, so longer bonds may be left out.", "HSE06 often makes so wide a gap too narrow, by a few tenths of an eV or, in the widest, by over 2 eV, so levels may lie further from one edge or both than is given, and one just inside the true gap may be missed.", "The remaining notes are on the crystal's structure and ground state.", "Learned potentials relaxed some other structures of this formula and put them higher, and DFT didn't calculate them, so one may still be lower."]}, "run_times": {"this_property": ["Our DFT code, r²SCAN single point, 2 runs (64 atoms): 30 s (3×3×3 k-mesh) and 2.2 min (54 k-points) on 4 vCPUs (Intel Xeon).", "Our DFT code, HSE06 single point (64 atoms, 4 k-points): 5.3 min on 32 vCPUs (Intel Xeon).", "Our DFT code, r²SCAN single point with band energies (64 atoms, 16 k-points, bands at 4 k-points): 25 s on 16 vCPUs (Intel Xeon).", "Our DFT code, r²SCAN DFPT Γ-point phonons, permittivity and Born charges with their ground state (64 atoms, 3×3×3 k-mesh, further k-points of its own for the field's response): 9.2 min on 16 vCPUs (AMD EPYC).", "pydefect, finite-size charge corrections, 41 runs: 2 to 6 s each on 4 vCPUs, summing to 1.7 min.", "Its runs, timed or not, include those on the perfect crystal, and the semilocal search for the defect's structures."]}}